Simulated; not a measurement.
{"property": "XPS core-level shifts at a defect", "host": "silicon", "formula": "Si", "space_group": "Fd-3m", "defect": "B on a site of Si next to an interstitial Li", "symbol": "B_Si–Li_i(0)", "charge": 0, "series": ["Core-level shifts of Li in silicon", "Core-level shifts of B in silicon", "Core-level shifts of the host's atoms around a guest on a site of Si next to an interstitial Li in silicon"], "method": "Every value is calculated by DFT, and not measured, in the plane-wave PAW program VASP 6.6.1. The cell has 216 sites, on a lattice from r²SCAN in our DFT code, with one mean-value k-point, a cutoff of 320 eV and the PAW files B_GW, Li_GW and Si_GW. The start is the lowest state of this charge in an earlier search of many sites, shapes and spins, in r²SCAN and HSE06. Its relaxation is in the meta-GGA r²SCAN, as a closed shell. That state's bonds, charges and core levels are used to choose at most three atoms, within 5.5 Å of the defect. On that structure, r²SCAN, the screened hybrid HSE06 and the GGA PBEsol give each one's binding energy as the difference of two total energies (ΔSCF), without and with a whole core hole. Its electron leaves the cell, the valence electrons relax, and the atoms and the other core electrons are held. The hole has no spin, and there is no spin–orbit coupling. Such an energy holds a constant of the PAW file, so only its shift is given, from a reference in the same supercell. Our own code aligns each cell with the perfect one by its far atoms' core levels, and takes out the potential of a charged defect's images, as Kumagai and Oba's point charges (Phys. Rev. B 89, 195205) in the crystal's calculated static permittivity. The warm-ups start from neutral atoms' density, which in a charged cell draws a harmless warning from VASP's mixer (BRMIX).", "definitions": "A positive shift is to a higher binding energy. It's that between two peaks of one sample, with one Fermi level, in the limit of few defects. A defect that moves the Fermi level also moves all the peaks together, which isn't counted. A charged defect's own potential is counted, with no screening by free carriers or by a nearby defect of the other sign. The initial-state part is from the Kohn–Sham core level in the ground state, and the screening part is the rest, which is negative where the electrons screen the hole better than at the reference. The final state is the one that an SCF with a closed shell reached, and there are no satellites, widths or intensities. Few atoms lie beside a dilute defect, so a shift doesn't show that its peak could be seen. A small v is a vacancy.", "lab_check": "This method missed its lab check, whose mark was a mean miss of 25%. On 36 shifts of a host's atom with one or two known bonds changed, r²SCAN's mean miss was 0.63 eV, or 56% of the measured shifts' mean size (59% in HSE06 and 52% in PBEsol). Of the 34 that were measured at 0.3 eV or more, it gave 33 the right sign and 1 almost no shift, but it gave the smaller shift of Si–H in silicon the wrong sign. All are lines of O, C, Si, Ge or As, so no metal's line was checked, and none was measured at a lone defect in a bulk crystal. They are of the same bond at a surface, at an interface or in a film, where its strain, screening and charge differ. Our shift was too large in 13 of the 14 where our defect was charged (mostly O–H), and too small in 15 of the 22 where it was neutral. On 6 shifts between two forms of a guest, mostly in heavily doped or implanted samples, r²SCAN's mean miss was 2.55 eV (89%), with every sign right. Most of that miss is from two shifts in SiO₂ between forms of opposite charge, which it made about 2.5 times too large.", "known_error": "In our tests in r²SCAN, a cell about twice as large moved 35 shifts at 16 charged defects by a mean 0.02 eV (1.5% of their mean size) and at most 0.08, and 12 shifts at 6 neutral ones by a mean 0.04 eV (6%) and at most 0.15, at a deep defect in silicon. A cutoff of 600 eV with harder PAW files for the light elements moved 20 shifts by a mean 0.01 eV (0.7%). Like atoms' core levels in the perfect cells differ by up to 0.04 eV, and mostly by under 0.01, so a shift of under 0.1 eV means little. Searching 61 defects again, with three times the random moves, found a lower state at 7 of their 183 stable charges (4%).", "notes": ["With one k-point, atoms that should be alike beside a deep defect in silicon can differ in their places and shifts, and the most shifted of them is the one given. ", "In our test on one pair of gas molecules, the frozen core of this PAW file for B made the B 1s shift 7% larger than all-electron ΔSCF's in PySCF.", "In our tests on a few gas molecules, the frozen core of this PAW file for Si made Si 2p shifts about 10% larger than all-electron ΔSCF's in PySCF with bonds to F or Cl, and about 20% with bonds to O."], "lines": [{"line": "Li 1s", "atom": "Li1", "which": "the defect's own Li", "neighbours_in_r²SCAN": "1 B at 2.20 Å and 9 Si at 2.44 to 2.80 Å", "against": "the line of Li_i(+1) in the same crystal", "shift_eV": {"r²SCAN": -0.64, "HSE06": -0.66, "PBEsol": -0.59}, "agreement_between_methods": "The three methods agree on the sign. They span 0.07 eV, or 11% of their mean size.", "parts_in_r²SCAN_eV": {"initial_state": -0.66, "screening": 0.02}, "alignment_and_images_included_in_r²SCAN_eV": -0.24, "reference_sites_in_r²SCAN": [{"neighbours": "10 Si at 2.44 to 2.75 Å"}]}, {"line": "B 1s", "atom": "B2", "which": "the defect's own B", "neighbours_in_r²SCAN": "4 Si at 2.09 to 2.13 Å and 1 Li at 2.20 Å", "against": "the line of B_Si(-1) in the same crystal", "shift_eV": {"r²SCAN": 0.65, "HSE06": 0.67, "PBEsol": 0.61}, "agreement_between_methods": "The three methods agree on the sign. They span 0.06 eV, or 9% of their mean size.", "parts_in_r²SCAN_eV": {"initial_state": 0.67, "screening": -0.02}, "alignment_and_images_included_in_r²SCAN_eV": 0.22, "reference_sites_in_r²SCAN": [{"neighbours": "4 Si at 2.08 Å"}]}, {"line": "Si 2p", "atom": "Si4", "which": "the Si whose bonds the defect changes most, or one of several such, which is on or near a site of its own, 2.1 Å from the nearest part of the defect", "neighbours_in_r²SCAN": "1 B at 2.13 Å, 3 Si at 2.37 to 2.44 Å and 1 Li at 2.55 Å", "against": "the line of Si in the perfect crystal", "shift_eV": {"r²SCAN": 0.12, "HSE06": 0.12, "PBEsol": 0.12}, "agreement_between_methods": "The three methods agree on the sign. They span 0.00 eV, or 0% of their mean size.", "parts_in_r²SCAN_eV": {"initial_state": 0.12, "screening": 0.0}, "alignment_and_images_included_in_r²SCAN_eV": -0.02, "reference_sites_in_r²SCAN": [{"neighbours": "4 Si at 2.36 Å"}]}], "structure_in_r²SCAN": {"shape": "One Li lies between the sites, with 1 B at 2.20 Å and 9 Si at 2.44 to 2.80 Å. One B lies on a 4-fold site of Si, with 4 Si at 2.09 to 2.13 Å and 1 Li at 2.20 Å. Those two atoms are 2.20 Å apart.", "largest_force_eV_per_Å": 0.01, "triplet_above_the_closed_shell_at_this_structure_and_k_point_eV": 1.08, "nearest_and_most_shifted_atoms": {"columns": "atom, x, y and z (Å from the defect's middle), and initial-state shift (eV; B 1s, Li 1s and Si 2p) from its own site in the perfect crystal, or for one of the defect's own atoms from its reference", "rows": ["Li1 0.636 0.636 -0.636 -0.66", "B2 -0.636 -0.636 0.636 +0.67", "Si3 -1.842 -1.842 1.843 +0.02", "Si4 0.571 -1.917 -0.571 +0.12", "Si5 -1.917 0.572 -0.571 +0.12", "Si6 0.572 0.572 1.917 +0.12", "Si7 2.071 -0.717 -2.071 +0.18", "Si8 -0.717 2.071 -2.071 +0.18", "Si9 2.071 2.071 0.717 +0.18", "Si10 0.714 0.714 -3.430 +0.15", "Si11 3.431 0.714 -0.714 +0.15", "Si12 0.714 3.431 -0.714 +0.15", "Si13 -3.305 -3.305 0.650 -0.08", "Si14 -0.650 -3.305 3.305 -0.08", "Si15 -3.305 -0.650 3.305 -0.08", "Si16 -0.642 2.043 3.330 -0.03", "Si17 3.450 -2.032 -3.449 +0.13", "Si18 -2.032 3.450 -3.449 +0.13"]}, "references": {"B_Si(-1)": "One B lies on a 4-fold site of Si, with 4 Si at 2.08 Å.", "Li_i(+1)": "One Li lies between the sites, with 10 Si at 2.44 to 2.75 Å."}, "primitive_cell_Å": ["0.0000 2.7221 -2.7221", "-2.7221 -2.7221 0.0000", "0.0000 2.7221 2.7221"], "supercell_matrix": [[-3, -6, -3], [-3, 0, 3], [-3, 0, -3]], "nearest_image_Å": 16.3}, "run_times": ["r²SCAN relaxation in VASP, with core levels and a triplet's single point, 3 runs (216 to 217 atoms): 819 to 1,103 s each on 16 vCPUs (AMD EPYC).", "r²SCAN relaxation of the perfect cell in VASP, with core levels and Bader charges (216 atoms): 466 s on 16 vCPUs (AMD EPYC).", "r²SCAN single point in VASP, and its Bader charges in critic2 (216 atoms): 447 s on 16 vCPUs (Intel Xeon).", "r²SCAN single points without a core hole and with each, in VASP, from a semilocal warm-up, 4 runs (216 to 217 atoms): 488 to 1,283 s each on 16 vCPUs (AMD EPYC, Intel Xeon).", "HSE06 single point without a core hole, in VASP, from a semilocal warm-up, 4 runs (216 to 217 atoms): 886 to 1,328 s each on 16 vCPUs (AMD EPYC, Intel Xeon).", "HSE06 single point with a core hole, in VASP, from a semilocal warm-up, 6 runs (216 to 217 atoms): 870 to 1,422 s each on 16 vCPUs (AMD EPYC, Intel Xeon).", "PBEsol single points without a core hole and with each, in VASP, from a semilocal warm-up, 4 runs (216 to 217 atoms): 297 to 562 s each on 16 vCPUs (AMD EPYC, Intel Xeon).", "PBEsol single point without a core hole, in VASP, from a semilocal warm-up (216 atoms): 156 s on 16 vCPUs (AMD EPYC)."]}